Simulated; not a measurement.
{"formula": "Cd2ZnSe3", "space_group": "Imm2", "property": "effective masses", "method": {"name": "r²SCAN+rVV10 without spin–orbit coupling or phonons, as the bare bands' conductivity masses, averaged over each edge's carriers at 300 K", "program": "The DFT code and BoltzTraP2 26.3.1", "known_error": "In our tests against HSE06 with spin–orbit coupling, r²SCAN's mean masses were 8% off for the electrons of 12 semiconductors and 13% off for the holes of nine, which were mostly too light."}, "notes": ["A carrier's mass is the harmonic mean over directions.", "The distance to the next band is the least at one k-point, among the states within 0.1 eV of the edge.", "The remaining notes are on the crystal's structure and ground state.", "The gap in r²SCAN+rVV10 is typically 20 to 30% too narrow, by our tests."], "values": {"electron_mass_mₑ": 0.11, "electron_masses_by_direction_mₑ": {"along b": 0.11, "along a": 0.11, "along c": 0.11}, "electron_density_of_states_mass_mₑ": 0.11, "effective_density_of_conduction_states_at_300_K_per_cm3": 8.6e+17, "conduction_bottom_at": "Γ", "distance_to_the_next_conduction_band_eV": 2.6, "hole_mass_mₑ": 0.65, "hole_masses_by_direction_mₑ": {"along a": 0.38, "along c": 0.77, "along b": 1.5}, "hole_density_of_states_mass_mₑ": 1.0, "effective_density_of_valence_states_at_300_K_per_cm3": 2.6e+19, "valence_top_at": "Γ", "distance_to_the_next_valence_band_eV": 0.0}, "structure": {"cell": {"a": 4.181, "b": 12.612, "c": 5.973}, "sites": [["Cd", "4d", 0, 0.3367, 0], ["Zn", "2a", 0, 0, 0.0014], ["Se", "2b", 0, 0.5, 0.7235], ["Se", "4d", 0, 0.1586, 0.7676]], "relaxed_in": "r²SCAN+rVV10", "starting_structure": "a calculated one from the Alexandria database"}, "ground_state": {"method": "r²SCAN+rVV10", "program": "dft", "energy_above_hull_meV_per_atom": 8, "magnetic_order": "none"}, "run_times": {"this_property": ["r²SCAN+rVV10 single point with band energies, 2 runs (6 atoms, 64 k-points): 15 s (bands at 1 k-point) and 30 s (bands at 65 k-points) on 4 vCPUs.", "r²SCAN+rVV10 single point with band energies, 5 runs (6 atoms, 64 k-points): from 10 s (bands at 320 k-points) to 32 s (bands at 187 k-points) on 16 vCPUs, summing to 2.0 min.", "BoltzTraP2, band interpolation and Boltzmann transport (6 atoms, 4 bands, 735 irreducible k-points): 23 s on 4 vCPUs (AMD EPYC).", "Together these used 36 vCPU-minutes."]}}